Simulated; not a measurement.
{"formula": "Zr4RuRh3", "space_group": "I4/mmm", "property": "orbital make-up of the electronic states", "method": {"name": "r²SCAN, with Löwdin's projections of the states", "program": "our DFT code", "known_error": "In our tests on 61 crystals, our DFT code and VASP agreed within 0.05 eV on a centre and 1 point on a share nine times in ten, but another choice of orbitals often changes a share by 10 to 60% of itself, and typically moves a centre by 0.1 eV, or by 0.3 for an early metal's d and 0.7 for a metal's p."}, "notes": ["Our DFT code projects the states on free atoms' orbitals, made orthogonal by Löwdin's method, and our own script averages over energy, so counts and shares are approximate.", "A shell's centre is the mean energy of the middle 80% of its filled states, over all its element's atoms, and its marks are the means around their 10% and 90% points. Its count includes its share of the bonds, so a formally empty shell has one too.", "Energies are from the Fermi level, and states are counted down to −12 eV, or −17 for Zr 4d. A shell may have gaps between its marks, so its centre is a mean and needn't be a level. Weight in a distant band can pull a mark far out, and the centre too.", "Densities of states are of both spins, and are converged to about 5%, except beside narrow peaks and in dips. Those at the Fermi level are averaged over about 0.1 eV, so beside a steep edge they take in its tail.", "The rest of the states lies in shells that aren't named, such as most elements' outer s, or in no orbital, as between the atoms. Most metals' empty p shells aren't projected on, so their neighbours' counts and shares take in part of that weight."], "structure": {"cell": {"a": 4.57, "c": 13.46}, "sites": [["Zr", "8g", 0, 0.5, 0.1245], ["Ru", "2a", 0, 0, 0], ["Rh", "2b", 0, 0, 0.5], ["Rh", "4e", 0, 0, 0.2448]], "relaxed_in": "r²SCAN", "starting_structure": "a calculated one from the Alexandria database"}, "values": {"filled_shells": {"Zr 4d": {"electrons_per_atom": 2.9, "centre_eV": -3.07, "lower_mark_eV": -4.7, "upper_mark_eV": -0.6}, "Ru 4d": {"electrons_per_atom": 7.4, "centre_eV": -2.86, "lower_mark_eV": -4.4, "upper_mark_eV": -1.6}, "Rh 4d": {"electrons_per_atom": 8.3, "centre_eV": -3.3, "lower_mark_eV": -4.6, "upper_mark_eV": -1.6}}, "states_at_the_fermi_level_per_eV_per_atom": 0.79, "mean_states_per_eV_per_atom_in_ranges_from_the_fermi_level": {"−1.5 to 0 eV": 0.46, "−0.3 to 0 eV": 0.7, "0 to 0.3 eV": 0.91, "0 to 1.5 eV": 1.19}, "shares_at_the_fermi_level_percent": {"Zr 4d": 48, "Rh 4d": 33, "Ru 4d": 7, "the rest": 11}, "states_at_the_fermi_level_per_eV_per_atom_of_its_element": {"Zr 4d": 0.76, "Ru 4d": 0.47, "Rh 4d": 0.69}}, "ground_state": {"method": "r²SCAN", "program": "our DFT code", "energy_above_hull_meV_per_atom": 66, "magnetic_order": "none"}, "notes_on_the_results": {"notes": ["Within 1.5 eV of the Fermi level the density of states, per eV and atom and averaged over about 0.1 eV, is highest (1.41) at +0.90 eV. Within 1.5 eV of the Fermi level it is lowest (0.28) at −1.00 eV."]}, "run_times": {"this_property": ["Our DFT code, r²SCAN single point with density of states (8 atoms, 8×8×8 k-mesh, 15×15×15 k-mesh for the density of states): 32 s on 16 vCPUs (Intel Xeon)."]}}